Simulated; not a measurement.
{"formula": "BeSO4", "space_group": "I-4", "property": "infrared spectrum", "method": {"name": "r²SCAN, from the harmonic vibrations at Γ and the Born charges", "program": "dft", "known_error": "In our tests of r²SCAN on 200 measured infrared and Raman lines of 41 crystals, half of the frequencies were within 1.6% and nine in ten within 7%, soft ones worst, but no intensity was compared with a measurement."}, "notes": ["By symmetry, the optical modes are 3A, seen in Raman spectra alone; and 4B + 4E, seen in both Raman and infrared spectra.", "Only a few kinds of bond are examined in naming a mode's motion, so it may also stretch others.", "The lines are at their harmonic, transverse frequencies. Stability away from Γ wasn't calculated. Intensities are areas, averaged over directions and for a mole of the formula as it's written. A relative one has the largest as 100, and is null where symmetry forbids the line. Brackets give the direction of the field that is absorbed. Only the main shares of the kinetic energy are given.", "The remaining notes are on the crystal's structure and ground state.", "The gap in r²SCAN is typically 20 to 30% too narrow, by our tests."], "structure": {"cell": {"a": 4.494, "c": 6.913}, "sites": [["Be", "2a", 0, 0, 0], ["S", "2c", 0, 0.5, 0.25], ["O", "8g", 0.1371, 0.2665, 0.13]], "relaxed_in": "r²SCAN", "starting_structure": "a measured one from the Crystallography Open Database"}, "values": {"infrared_active_lines": 8, "strongest_line_cm-1": 1136, "its_intensity_km_per_mol": 1668, "total_intensity_km_per_mol": 4790, "highest_polar_longitudinal_frequency_cm-1": 1270, "lines": [{"frequency_cm-1": 184, "symmetry": "E (⊥ c)", "relative_intensity": 0, "raman_active": true, "kinetic_energy": "O 99%"}, {"frequency_cm-1": 362, "symmetry": "A", "relative_intensity": null, "raman_active": true, "kinetic_energy": "O 100%"}, {"frequency_cm-1": 450, "symmetry": "A", "relative_intensity": null, "raman_active": true, "kinetic_energy": "O 100%"}, {"frequency_cm-1": 504, "symmetry": "B (∥ c)", "relative_intensity": 18, "raman_active": true, "kinetic_energy": "O 67%, Be 30%"}, {"frequency_cm-1": 556, "symmetry": "B (∥ c)", "relative_intensity": 11, "raman_active": true, "kinetic_energy": "O 85%"}, {"frequency_cm-1": 570, "symmetry": "E (⊥ c)", "relative_intensity": 40, "raman_active": true, "kinetic_energy": "O 44%, Be 40%, S 16%"}, {"frequency_cm-1": 742, "symmetry": "B (∥ c)", "relative_intensity": 18, "raman_active": true, "kinetic_energy": "Be 58%, O 29%"}, {"frequency_cm-1": 774, "symmetry": "E (⊥ c)", "relative_intensity": 47, "raman_active": true, "kinetic_energy": "Be 50%, O 38%"}, {"frequency_cm-1": 1075, "symmetry": "A", "relative_intensity": null, "raman_active": true, "kinetic_energy": "O 100%", "motion": "stretches S–O"}, {"frequency_cm-1": 1123, "symmetry": "B (∥ c)", "relative_intensity": 53, "raman_active": true, "kinetic_energy": "O 58%, S 42%", "motion": "stretches S–O"}, {"frequency_cm-1": 1136, "symmetry": "E (⊥ c)", "relative_intensity": 100, "raman_active": true, "kinetic_energy": "O 59%, S 41%", "motion": "stretches S–O"}]}, "ground_state": {"method": "r²SCAN", "program": "dft", "energy_above_hull_meV_per_atom": 0, "magnetic_order": "none"}, "notes_on_the_results": {"notes": ["The Born charges, as means over directions and each element's atoms, are 2.12 for Be, 3.74 for S and −1.47 for O. A line's dipole needn't follow from the mean Born charges, since their principal values run from −2.56 to −0.87 for O."]}, "run_times": {"this_property": ["r²SCAN DFPT Γ-point phonons, permittivity and Born charges with their ground state (6 atoms, 5×5×5 k-mesh, further k-points of its own for the field's response): 17 s on 4 vCPUs (AMD EPYC)."]}}